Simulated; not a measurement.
{"formula": "Ca2GeS4", "space_group": "Pnma", "property": "shifts of the vibrations at Γ with pressure", "method": {"name": "harmonic modes at Γ, from force constants by displacements in r²SCAN+rVV10, in cells with 2% less and more volume, with the shape and atoms relaxed", "program": "The DFT code, with our own scripts for the modes and their slopes", "known_error": "In our tests on 14 insulators without moments, half of 62 measured slopes, all under 10 cm⁻¹ per GPa, were met within 0.4, and nine in ten within 1.1."}, "notes": ["A Grüneisen parameter is −d ln ν/d ln V, and a slope is that times the frequency over the bulk modulus, both at zero pressure and 0 K.", "Under 50 cm⁻¹ neither a Grüneisen parameter nor a slope counts as a value, since a small error in the forces can change them much.", "In our tests, two codes' Grüneisen parameters differed by up to 0.15 for lines above 170 cm⁻¹, and mostly by up to 0.4 for those from 90 to 150, and none under 90 was compared. For a line near 90 cm⁻¹ that pressure softens fast, they were −5.9 and −4.4.", "Polar modes are taken at their transverse frequencies.", "The remaining notes are on the crystal's structure and ground state.", "The gap in r²SCAN+rVV10 is typically 20 to 30% too narrow, by our tests."], "caution": "The crystal's structure or ground state is in some doubt; see the notes after the results.", "values": {"highest_mode_slope_cm-1_per_GPa": 7.0, "highest_mode_gruneisen_parameter": 0.77, "least_gruneisen_parameter_of_modes_from_50_cm-1": -1.9, "modes": [{"frequency_cm-1": 43, "symmetry": "Au", "allowed_in": "neither Raman nor infrared", "gruneisen_parameter": null, "slope_cm-1_per_GPa": null, "kinetic_energy_and_motion": "S 48%, Ca 39%"}, {"frequency_cm-1": 63, "symmetry": "B3g", "allowed_in": "Raman", "gruneisen_parameter": -0.2, "slope_cm-1_per_GPa": -0.3, "kinetic_energy_and_motion": "Ca 39%, S 38%, Ge 23%"}, {"frequency_cm-1": 63, "symmetry": "B3u", "allowed_in": "infrared", "gruneisen_parameter": 0.9, "slope_cm-1_per_GPa": 1.3, "kinetic_energy_and_motion": "S 43%, Ge 32%, Ca 25%; shifts GeS₄ groups"}, {"frequency_cm-1": 64, "symmetry": "Au", "allowed_in": "neither Raman nor infrared", "gruneisen_parameter": -1.1, "slope_cm-1_per_GPa": -1.5, "kinetic_energy_and_motion": "S 53%, Ca 31%, Ge 16%"}, {"frequency_cm-1": 68, "symmetry": "B2u", "allowed_in": "infrared", "gruneisen_parameter": -1.9, "slope_cm-1_per_GPa": -2.8, "kinetic_energy_and_motion": "S 51%, Ca 47%"}, {"frequency_cm-1": 78, "symmetry": "Ag", "allowed_in": "Raman", "gruneisen_parameter": 0.4, "slope_cm-1_per_GPa": 0.8, "kinetic_energy_and_motion": "S 44%, Ca 33%, Ge 22%; shifts GeS₄ groups"}, {"frequency_cm-1": 86, "symmetry": "B1u", "allowed_in": "infrared", "gruneisen_parameter": 0.6, "slope_cm-1_per_GPa": 1.2, "kinetic_energy_and_motion": "S 47%, Ge 31%, Ca 22%; shifts GeS₄ groups"}, {"frequency_cm-1": 87, "symmetry": "Ag", "allowed_in": "Raman", "gruneisen_parameter": 0.2, "slope_cm-1_per_GPa": 0.4, "kinetic_energy_and_motion": "Ge 47%, S 39%; shifts GeS₄ groups"}, {"frequency_cm-1": 90, "symmetry": "B2g", "allowed_in": "Raman", "gruneisen_parameter": 0.4, "slope_cm-1_per_GPa": 0.7, "kinetic_energy_and_motion": "Ge 51%, S 37%; shifts GeS₄ groups"}, {"frequency_cm-1": 97, "symmetry": "B2u", "allowed_in": "infrared", "gruneisen_parameter": -0.4, "slope_cm-1_per_GPa": -0.9, "kinetic_energy_and_motion": "Ca 55%, S 45%"}, {"frequency_cm-1": 99, "symmetry": "B1g", "allowed_in": "Raman", "gruneisen_parameter": 0.1, "slope_cm-1_per_GPa": 0.2, "kinetic_energy_and_motion": "Ge 60%, S 33%; shifts GeS₄ groups"}, {"frequency_cm-1": 103, "symmetry": "B1u", "allowed_in": "infrared", "gruneisen_parameter": -0.8, "slope_cm-1_per_GPa": -1.9, "kinetic_energy_and_motion": "Ca 50%, S 49%"}, {"frequency_cm-1": 105, "symmetry": "Au", "allowed_in": "neither Raman nor infrared", "gruneisen_parameter": -0.2, "slope_cm-1_per_GPa": -0.4, "kinetic_energy_and_motion": "Ca 58%, S 31%"}, {"frequency_cm-1": 106, "symmetry": "B2g", "allowed_in": "Raman", "gruneisen_parameter": 0.5, "slope_cm-1_per_GPa": 1.1, "kinetic_energy_and_motion": "S 49%, Ge 33%, Ca 18%; shifts GeS₄ groups"}, {"frequency_cm-1": 113, "symmetry": "B2u", "allowed_in": "infrared", "gruneisen_parameter": 0.1, "slope_cm-1_per_GPa": 0.2, "kinetic_energy_and_motion": "Ca 61%, S 31%"}, {"frequency_cm-1": 123, "symmetry": "B3u", "allowed_in": "infrared", "gruneisen_parameter": -0.2, "slope_cm-1_per_GPa": -0.4, "kinetic_energy_and_motion": "Ca 44%, S 34%, Ge 22%"}, {"frequency_cm-1": 125, "symmetry": "B1u", "allowed_in": "infrared", "gruneisen_parameter": 0.2, "slope_cm-1_per_GPa": 0.5, "kinetic_energy_and_motion": "Ca 53%, S 26%, Ge 21%"}, {"frequency_cm-1": 126, "symmetry": "B3g", "allowed_in": "Raman", "gruneisen_parameter": 0.7, "slope_cm-1_per_GPa": 2.0, "kinetic_energy_and_motion": "S 48%, Ge 35%, Ca 17%"}, {"frequency_cm-1": 131, "symmetry": "B3u", "allowed_in": "infrared", "gruneisen_parameter": 0.5, "slope_cm-1_per_GPa": 1.5, "kinetic_energy_and_motion": "Ca 60%, S 29%"}, {"frequency_cm-1": 133, "symmetry": "Au", "allowed_in": "neither Raman nor infrared", "gruneisen_parameter": 0.2, "slope_cm-1_per_GPa": 0.7, "kinetic_energy_and_motion": "Ca 52%, S 30%, Ge 18%"}, {"frequency_cm-1": 137, "symmetry": "B1u", "allowed_in": "infrared", "gruneisen_parameter": 0.3, "slope_cm-1_per_GPa": 1.0, "kinetic_energy_and_motion": "Ca 61%, S 21%, Ge 18%"}, {"frequency_cm-1": 144, "symmetry": "B2g", "allowed_in": "Raman", "gruneisen_parameter": 0.7, "slope_cm-1_per_GPa": 2.1, "kinetic_energy_and_motion": "S 62%, Ca 22%, Ge 16%"}, {"frequency_cm-1": 145, "symmetry": "Ag", "allowed_in": "Raman", "gruneisen_parameter": 0.6, "slope_cm-1_per_GPa": 1.8, "kinetic_energy_and_motion": "S 43%, Ca 35%, Ge 22%"}, {"frequency_cm-1": 147, "symmetry": "B1g", "allowed_in": "Raman", "gruneisen_parameter": 1.6, "slope_cm-1_per_GPa": 5.2, "kinetic_energy_and_motion": "S 81%, Ca 19%; turns GeS₄ groups"}, {"frequency_cm-1": 162, "symmetry": "B3g", "allowed_in": "Raman", "gruneisen_parameter": 1.2, "slope_cm-1_per_GPa": 4.3, "kinetic_energy_and_motion": "S 96%; turns GeS₄ groups"}, {"frequency_cm-1": 164, "symmetry": "Ag", "allowed_in": "Raman", "gruneisen_parameter": 0.6, "slope_cm-1_per_GPa": 2.3, "kinetic_energy_and_motion": "S 42%, Ca 41%, Ge 17%"}, {"frequency_cm-1": 168, "symmetry": "B2u", "allowed_in": "infrared", "gruneisen_parameter": 0.2, "slope_cm-1_per_GPa": 0.9, "kinetic_energy_and_motion": "S 45%, Ge 30%, Ca 25%; bends GeS₄ groups"}, {"frequency_cm-1": 174, "symmetry": "B1g", "allowed_in": "Raman", "gruneisen_parameter": 1.23, "slope_cm-1_per_GPa": 4.7, "kinetic_energy_and_motion": "S 100%; turns GeS₄ groups"}, {"frequency_cm-1": 177, "symmetry": "B3u", "allowed_in": "infrared", "gruneisen_parameter": 0.95, "slope_cm-1_per_GPa": 3.7, "kinetic_energy_and_motion": "S 53%, Ca 37%"}, {"frequency_cm-1": 182, "symmetry": "Ag", "allowed_in": "Raman", "gruneisen_parameter": 1.35, "slope_cm-1_per_GPa": 5.4, "kinetic_energy_and_motion": "S 73%, Ca 25%; turns GeS₄ groups"}, {"frequency_cm-1": 183, "symmetry": "B3g", "allowed_in": "Raman", "gruneisen_parameter": 1.03, "slope_cm-1_per_GPa": 4.2, "kinetic_energy_and_motion": "S 89%; bends GeS₄ groups"}, {"frequency_cm-1": 187, "symmetry": "Au", "allowed_in": "neither Raman nor infrared", "gruneisen_parameter": 1.91, "slope_cm-1_per_GPa": 7.9, "kinetic_energy_and_motion": "S 84%, Ca 16%; turns GeS₄ groups"}, {"frequency_cm-1": 188, "symmetry": "B1g", "allowed_in": "Raman", "gruneisen_parameter": 1.86, "slope_cm-1_per_GPa": 7.7, "kinetic_energy_and_motion": "Ca 54%, S 46%"}, {"frequency_cm-1": 192, "symmetry": "B2g", "allowed_in": "Raman", "gruneisen_parameter": 0.77, "slope_cm-1_per_GPa": 3.2, "kinetic_energy_and_motion": "Ca 47%, S 43%"}, {"frequency_cm-1": 200, "symmetry": "B1u", "allowed_in": "infrared", "gruneisen_parameter": 0.99, "slope_cm-1_per_GPa": 4.3, "kinetic_energy_and_motion": "Ca 53%, S 28%, Ge 18%"}, {"frequency_cm-1": 204, "symmetry": "B2g", "allowed_in": "Raman", "gruneisen_parameter": 1.61, "slope_cm-1_per_GPa": 7.2, "kinetic_energy_and_motion": "S 53%, Ca 44%"}, {"frequency_cm-1": 205, "symmetry": "B3u", "allowed_in": "infrared", "gruneisen_parameter": 1.26, "slope_cm-1_per_GPa": 5.7, "kinetic_energy_and_motion": "Ca 68%, S 30%"}, {"frequency_cm-1": 210, "symmetry": "B2u", "allowed_in": "infrared", "gruneisen_parameter": 1.92, "slope_cm-1_per_GPa": 8.8, "kinetic_energy_and_motion": "Ca 53%, S 46%"}, {"frequency_cm-1": 212, "symmetry": "B1u", "allowed_in": "infrared", "gruneisen_parameter": 1.62, "slope_cm-1_per_GPa": 7.6, "kinetic_energy_and_motion": "S 56%, Ca 43%"}, {"frequency_cm-1": 214, "symmetry": "Au", "allowed_in": "neither Raman nor infrared", "gruneisen_parameter": 2.08, "slope_cm-1_per_GPa": 9.8, "kinetic_energy_and_motion": "Ca 64%, S 28%"}, {"frequency_cm-1": 215, "symmetry": "B1g", "allowed_in": "Raman", "gruneisen_parameter": 1.48, "slope_cm-1_per_GPa": 7.0, "kinetic_energy_and_motion": "S 95%; bends GeS₄ groups"}, {"frequency_cm-1": 218, "symmetry": "B3u", "allowed_in": "infrared", "gruneisen_parameter": 1.57, "slope_cm-1_per_GPa": 7.5, "kinetic_energy_and_motion": "Ca 73%, S 25%"}, {"frequency_cm-1": 221, "symmetry": "Au", "allowed_in": "neither Raman nor infrared", "gruneisen_parameter": 1.81, "slope_cm-1_per_GPa": 8.8, "kinetic_energy_and_motion": "Ca 57%, S 43%"}, {"frequency_cm-1": 222, "symmetry": "B2u", "allowed_in": "infrared", "gruneisen_parameter": 1.83, "slope_cm-1_per_GPa": 8.9, "kinetic_energy_and_motion": "S 54%, Ca 45%"}, {"frequency_cm-1": 227, "symmetry": "Ag", "allowed_in": "Raman", "gruneisen_parameter": 0.74, "slope_cm-1_per_GPa": 3.7, "kinetic_energy_and_motion": "S 85%; bends GeS₄ groups"}, {"frequency_cm-1": 229, "symmetry": "B2g", "allowed_in": "Raman", "gruneisen_parameter": 1.35, "slope_cm-1_per_GPa": 6.8, "kinetic_energy_and_motion": "S 84%; bends GeS₄ groups"}, {"frequency_cm-1": 232, "symmetry": "Au", "allowed_in": "neither Raman nor infrared", "gruneisen_parameter": 1.07, "slope_cm-1_per_GPa": 5.5, "kinetic_energy_and_motion": "S 69%, Ca 30%; bends GeS₄ groups"}, {"frequency_cm-1": 233, "symmetry": "B3u", "allowed_in": "infrared", "gruneisen_parameter": 1.19, "slope_cm-1_per_GPa": 6.1, "kinetic_energy_and_motion": "S 59%, Ca 34%; bends GeS₄ groups"}, {"frequency_cm-1": 236, "symmetry": "B3g", "allowed_in": "Raman", "gruneisen_parameter": 1.02, "slope_cm-1_per_GPa": 5.3, "kinetic_energy_and_motion": "S 85%; bends GeS₄ groups"}, {"frequency_cm-1": 242, "symmetry": "B1u", "allowed_in": "infrared", "gruneisen_parameter": 1.33, "slope_cm-1_per_GPa": 7.1, "kinetic_energy_and_motion": "Ca 67%, S 25%"}, {"frequency_cm-1": 244, "symmetry": "B3g", "allowed_in": "Raman", "gruneisen_parameter": 1.76, "slope_cm-1_per_GPa": 9.5, "kinetic_energy_and_motion": "S 75%, Ca 25%"}, {"frequency_cm-1": 245, "symmetry": "B2u", "allowed_in": "infrared", "gruneisen_parameter": 1.96, "slope_cm-1_per_GPa": 10.6, "kinetic_energy_and_motion": "S 67%, Ca 33%"}, {"frequency_cm-1": 249, "symmetry": "B3u", "allowed_in": "infrared", "gruneisen_parameter": 1.29, "slope_cm-1_per_GPa": 7.1, "kinetic_energy_and_motion": "S 54%, Ca 46%"}, {"frequency_cm-1": 250, "symmetry": "B1g", "allowed_in": "Raman", "gruneisen_parameter": 0.76, "slope_cm-1_per_GPa": 4.2, "kinetic_energy_and_motion": "S 78%, Ca 15%; bends GeS₄ groups"}, {"frequency_cm-1": 256, "symmetry": "Ag", "allowed_in": "Raman", "gruneisen_parameter": 1.7, "slope_cm-1_per_GPa": 9.6, "kinetic_energy_and_motion": "S 66%, Ca 26%; bends GeS₄ groups"}, {"frequency_cm-1": 258, "symmetry": "B1u", "allowed_in": "infrared", "gruneisen_parameter": 1.16, "slope_cm-1_per_GPa": 6.6, "kinetic_energy_and_motion": "S 64%, Ca 34%"}, {"frequency_cm-1": 259, "symmetry": "B3u", "allowed_in": "infrared", "gruneisen_parameter": 0.92, "slope_cm-1_per_GPa": 5.2, "kinetic_energy_and_motion": "S 47%, Ca 37%, Ge 16%"}, {"frequency_cm-1": 262, "symmetry": "B1u", "allowed_in": "infrared", "gruneisen_parameter": 1.37, "slope_cm-1_per_GPa": 7.9, "kinetic_energy_and_motion": "S 65%, Ca 26%; bends GeS₄ groups"}, {"frequency_cm-1": 264, "symmetry": "Au", "allowed_in": "neither Raman nor infrared", "gruneisen_parameter": 1.42, "slope_cm-1_per_GPa": 8.3, "kinetic_energy_and_motion": "Ca 50%, S 48%"}, {"frequency_cm-1": 264, "symmetry": "B2u", "allowed_in": "infrared", "gruneisen_parameter": 1.43, "slope_cm-1_per_GPa": 8.3, "kinetic_energy_and_motion": "Ca 51%, S 48%"}, {"frequency_cm-1": 264, "symmetry": "B2g", "allowed_in": "Raman", "gruneisen_parameter": 0.79, "slope_cm-1_per_GPa": 4.6, "kinetic_energy_and_motion": "S 80%, Ge 15%; bends GeS₄ groups"}, {"frequency_cm-1": 277, "symmetry": "Ag", "allowed_in": "Raman", "gruneisen_parameter": 1.27, "slope_cm-1_per_GPa": 7.8, "kinetic_energy_and_motion": "S 68%, Ca 17%, Ge 16%; bends GeS₄ groups"}, {"frequency_cm-1": 279, "symmetry": "B2g", "allowed_in": "Raman", "gruneisen_parameter": 1.1, "slope_cm-1_per_GPa": 6.7, "kinetic_energy_and_motion": "S 56%, Ca 36%"}, {"frequency_cm-1": 287, "symmetry": "B1u", "allowed_in": "infrared", "gruneisen_parameter": 1.34, "slope_cm-1_per_GPa": 8.5, "kinetic_energy_and_motion": "Ca 52%, S 42%"}, {"frequency_cm-1": 288, "symmetry": "B3u", "allowed_in": "infrared", "gruneisen_parameter": 1.43, "slope_cm-1_per_GPa": 9.1, "kinetic_energy_and_motion": "S 51%, Ca 39%"}, {"frequency_cm-1": 368, "symmetry": "B3g", "allowed_in": "Raman", "gruneisen_parameter": 0.65, "slope_cm-1_per_GPa": 5.3, "kinetic_energy_and_motion": "S 68%, Ge 31%; stretches Ge–S antisymmetrically"}, {"frequency_cm-1": 369, "symmetry": "B2u", "allowed_in": "infrared", "gruneisen_parameter": 0.67, "slope_cm-1_per_GPa": 5.5, "kinetic_energy_and_motion": "S 69%, Ge 30%; stretches Ge–S antisymmetrically"}, {"frequency_cm-1": 369, "symmetry": "Ag", "allowed_in": "Raman", "gruneisen_parameter": 0.71, "slope_cm-1_per_GPa": 5.8, "kinetic_energy_and_motion": "S 80%, Ge 20%; stretches Ge–S"}, {"frequency_cm-1": 371, "symmetry": "B3u", "allowed_in": "infrared", "gruneisen_parameter": 0.71, "slope_cm-1_per_GPa": 5.8, "kinetic_energy_and_motion": "S 97%; stretches Ge–S symmetrically"}, {"frequency_cm-1": 372, "symmetry": "B2g", "allowed_in": "Raman", "gruneisen_parameter": 0.71, "slope_cm-1_per_GPa": 5.8, "kinetic_energy_and_motion": "S 73%, Ge 26%; stretches Ge–S antisymmetrically"}, {"frequency_cm-1": 372, "symmetry": "Ag", "allowed_in": "Raman", "gruneisen_parameter": 0.69, "slope_cm-1_per_GPa": 5.7, "kinetic_energy_and_motion": "S 89%; stretches Ge–S"}, {"frequency_cm-1": 374, "symmetry": "B1u", "allowed_in": "infrared", "gruneisen_parameter": 0.76, "slope_cm-1_per_GPa": 6.2, "kinetic_energy_and_motion": "S 95%; stretches Ge–S symmetrically"}, {"frequency_cm-1": 375, "symmetry": "B2g", "allowed_in": "Raman", "gruneisen_parameter": 0.68, "slope_cm-1_per_GPa": 5.6, "kinetic_energy_and_motion": "S 92%; stretches Ge–S"}, {"frequency_cm-1": 378, "symmetry": "B1g", "allowed_in": "Raman", "gruneisen_parameter": 0.56, "slope_cm-1_per_GPa": 4.7, "kinetic_energy_and_motion": "S 67%, Ge 32%; stretches Ge–S antisymmetrically"}, {"frequency_cm-1": 380, "symmetry": "Au", "allowed_in": "neither Raman nor infrared", "gruneisen_parameter": 0.58, "slope_cm-1_per_GPa": 4.9, "kinetic_energy_and_motion": "S 65%, Ge 32%; stretches Ge–S antisymmetrically"}, {"frequency_cm-1": 385, "symmetry": "B3u", "allowed_in": "infrared", "gruneisen_parameter": 0.69, "slope_cm-1_per_GPa": 5.9, "kinetic_energy_and_motion": "S 67%, Ge 27%; stretches Ge–S antisymmetrically"}, {"frequency_cm-1": 405, "symmetry": "B1u", "allowed_in": "infrared", "gruneisen_parameter": 0.79, "slope_cm-1_per_GPa": 7.0, "kinetic_energy_and_motion": "S 69%, Ge 30%; stretches Ge–S antisymmetrically"}, {"frequency_cm-1": 408, "symmetry": "B3u", "allowed_in": "infrared", "gruneisen_parameter": 0.77, "slope_cm-1_per_GPa": 7.0, "kinetic_energy_and_motion": "S 67%, Ge 32%; stretches Ge–S antisymmetrically"}, {"frequency_cm-1": 408, "symmetry": "Ag", "allowed_in": "Raman", "gruneisen_parameter": 0.82, "slope_cm-1_per_GPa": 7.3, "kinetic_energy_and_motion": "S 71%, Ge 29%; stretches Ge–S antisymmetrically"}, {"frequency_cm-1": 412, "symmetry": "B1u", "allowed_in": "infrared", "gruneisen_parameter": 0.62, "slope_cm-1_per_GPa": 5.6, "kinetic_energy_and_motion": "S 66%, Ge 29%; stretches Ge–S antisymmetrically"}, {"frequency_cm-1": 412, "symmetry": "B2g", "allowed_in": "Raman", "gruneisen_parameter": 0.77, "slope_cm-1_per_GPa": 7.0, "kinetic_energy_and_motion": "S 70%, Ge 30%; stretches Ge–S antisymmetrically"}], "bulk_modulus_GPa": 45, "percent_change_of_axes_for_1_percent_of_volume": {"a": 0.52, "b": 0.28, "c": 0.21}}, "structure": {"cell": {"a": 13.603, "b": 8.171, "c": 6.305}, "sites": [["Ca", "4a", 0, 0, 0], ["Ca", "4c", 0.2268, 0.25, 0.4825], ["Ge", "4c", 0.4069, 0.25, 0.9074], ["S", "4c", 0.0582, 0.25, 0.7296], ["S", "4c", 0.4076, 0.25, 0.2554], ["S", "8d", 0.169, 0.5368, 0.2601]], "relaxed_in": "r²SCAN+rVV10", "starting_structure": "a calculated one from the Materials Project"}, "ground_state": {"method": "r²SCAN+rVV10", "program": "dft", "energy_above_hull_meV_per_atom": 0, "magnetic_order": "none"}, "notes_on_the_results": {"notes": ["A separate calculation of its harmonic spectrum, by frozen waves, found no imaginary mode at its own wavevectors.", "The remaining notes are on the crystal's structure and ground state.", "Learned potentials relaxed some other structures of this formula and put them higher, and DFT didn't calculate them, so one may still be lower."]}, "run_times": {"this_property": ["r²SCAN+rVV10 relaxation in a fixed cell, 8 runs (28 atoms, 60 k-points): from 16 s (1 step) to 35 s (4 steps) on 16 vCPUs (AMD EPYC), summing to 3.3 min.", "r²SCAN+rVV10 finite-difference Γ-point phonons with their ground state, 2 runs (28 atoms, 24 k-points): 2.9 to 3.5 min each on 16 vCPUs (AMD EPYC).", "r²SCAN+rVV10 finite-difference Γ-point phonons with their ground state (28 atoms, 24 k-points): 4.0 min on 16 vCPUs (AMD EPYC).", "Together these used 3.6 vCPU-hours."]}}